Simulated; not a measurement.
{"formula": "Na2BaCd2Sn2", "space_group": "R-3m", "property": "band gap", "method": {"name": "HSE06, without phonons or spin–orbit coupling, but for the values that name the coupling", "program": "dft", "known_error": "In our tests HSE06 closed several narrow gaps, of up to 0.3 eV, and an optical one of 0.75 eV. A zero can also be false where the real crystal has a lower symmetry."}, "structure": {"cell": {"a": 4.963, "c": 29.575}, "sites": [["Na", "6c", 0, 0, 0.1387], ["Ba", "3a", 0, 0, 0], ["Cd", "6c", 0, 0, 0.4188], ["Sn", "6c", 0, 0, 0.2534]], "relaxed_in": "r²SCAN", "starting_structure": "a calculated one from the Alexandria database"}, "values": {"band_gap_eV": 0.0, "band_gap_with_spin_orbit_eV": 0.0}, "ground_state": {"method": "r²SCAN", "program": "dft", "energy_above_hull_meV_per_atom": 0, "band_gap_eV": 0.0, "band_gap_with_spin_orbit_eV": 0.0, "magnetic_order": "none"}, "notes_on_the_results": {"notes": ["The valence and conduction bands overlap, by at least 0.37 eV.", "When HSE06 is made self-consistent with spin–orbit coupling, any gap is still under 0.05 eV."]}, "run_times": {"this_property": ["HSE06 single point with band energies (7 atoms, 100 k-points, bands at 2 k-points): 34 s on 16 vCPUs (Intel Xeon).", "HSE06+SOC single point with band energies (7 atoms, 100 k-points, bands at 1 k-point): 97 s on 32 vCPUs (Intel Xeon).", "Together these used 61 vCPU-minutes."]}}